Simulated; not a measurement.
{"material": "amorphous SiO₂/largely crystalline HfO₂ with an oxide layer of 75% La and 25% Ga", "family": "dipole layers between amorphous silica and largely crystalline hafnia", "design": {"dopant": "La", "codopant": "Ga", "share": 25}, "added_cations_1e14_per_cm2": {"Ga": 1.81, "La": 5.44}, "method": "Learned potentials made this structure. NEP89 quenched the two films, and PET-MAD relaxed them, and then, with every mass set to 25 u, melted the middle of the stack at 5000 K, held it at 3200 K for 4.5 ps, cooled it to 1400 K in 9 ps and then to 100 K, and relaxed it. r²SCAN at 500 eV (PAW, Γ point, dipole correction) then relaxed it for up to 12 steps, towards 0.12 eV/Å. Atoms tagged 0 stayed where the potentials put them, and those tagged 2 moved as one body. The undoped stacks' and crystalline oxides' values were calculated beforehand in the DFT code, with the same PAW files. A threshold shift is the vacuum step of a blank, which is the same stack with a layer of HfO₂, less this stack's.", "check_against_measurements": "This method missed its check: for six elements, differences between mean shifts were 0.32 V off, where 0.25 was allowed and predicting no change gives 0.44. That supports a large change's direction, and not its size. The other quantities are unchecked. No measured shift was compared for Ga.", "limits": "There is no silicon channel, gate metal or fixed charge, and the layer was put at the interface by hand. The potentials have no explicit long-range electrostatics. PET-MAD's energies favour large dipoles more than r²SCAN's do, so it probably exaggerates differences between layers. The slab's free faces can set its gap. The melt's height is fixed by an assumed volume for each oxide, which the added thickness mostly repeats.", "note": "This is one small glass. Its step scatters from glass to glass by 0.6 to 1.2 V, depending on the layer, so only the mean of many is a prediction. A state's shares are as the DFT code divides it among the atoms, and another division would give other shares.", "zero_of_the_shifts": "The blank only adds HfO₂ to HfO₂, which should shift nothing, yet its vacuum step lies 0.26 ± 0.05 V from that of the stack with no layer, for an unknown cause. So the zero of these shifts is unsure by about that much, and those from the blank were mostly more negative than the measured ones.", "threshold_shift_of_all_cells_V": {"mean": -0.557, "standard_error": 0.062, "cells": 128, "mean_from_the_stack_with_no_layer": -0.292}, "r2SCAN": {"vacuum_step_hafnia_less_silica_eV": -1.181, "slab_gap_eV": 4.513, "highest_filled_state_shares": {"O": 0.96, "Si": 0.02, "Hf": 0.01, "La": 0.01, "Ga": 0.0}, "lowest_empty_state_shares": {"O": 0.39, "Si": 0.0, "Hf": 0.6, "La": 0.0, "Ga": 0.0}, "threshold_shift_V": -0.438, "largest_force_left_eV_per_angstrom": 0.068, "dopants": {"Ga": {"effective_coordination_number": 4.69, "oxygen_bond_angstrom": 1.922, "share_of_its_oxygens_on_Si": 0.11, "share_of_its_oxygens_on_Hf": 0.78}, "La": {"effective_coordination_number": 6.35, "oxygen_bond_angstrom": 2.488, "share_of_its_oxygens_on_Si": 0.79, "share_of_its_oxygens_on_Hf": 0.32}}, "Si_O_Si_bridges": 36, "oxygens_on_one_Si": 23, "O_O_bonds": 0}, "structure_from_the_learned_potentials": {"cell_angstrom": [10.5, 10.5, 29.0], "elements": "O O O O O O Si Si O Si Si O Si Si O O O Si O O O O O Si O Si O O O O O O Si O O Si Si Si O Si O O O O Si O O O Si O O Si Si Si O Si O O O Si O Si O O O Si O O O Si O O O Hf O Hf O O Hf O O O O O Hf Hf O O O O O O Hf O Hf O O O O Hf O O O O O O Hf Hf Hf Hf O O Hf O O O Hf Hf O O O Hf O O O Hf Hf Hf O Hf O O O Hf Hf O O Hf O O O O O Hf La O La O O La Ga Ga O O O La La O La O O O O O", "tags": "01001011010111000000111110000110010111011001010100001110001000111111111121122112221212221211211211112221111212112222212221212222212112111211211111111111111111111111", "positions_angstrom": [[6.141, 8.973, 7.395], [0.198, 5.136, 13.954], [9.391, 1.949, 9.154], [10.166, 5.298, 6.348], [0.944, 7.647, 9.872], [6.963, 2.756, 8.507], [8.372, 3.208, 9.302], [3.159, 8.429, 15.376], [1.742, 6.793, 5.576], [3.946, 9.598, 10.766], [8.683, 5.002, 6.955], [9.666, 5.681, 11.524], [8.173, 5.026, 11.585], [7.502, 8.86, 15.364], [5.403, 3.307, 6.549], [3.148, 7.397, 7.753], [1.824, 9.548, 8.078], [3.17, 6.574, 6.349], [3.683, 3.306, 8.527], [4.172, 9.455, 9.144], [3.165, 0.521, 11.144], [8.835, 0.328, 11.298], [8.181, 7.532, 17.915], [3.114, 4.03, 9.914], [2.979, 8.327, 11.163], [0.199, 6.823, 6.099], [8.494, 9.266, 6.671], [4.538, 7.1, 5.62], [6.724, 8.22, 5.099], [2.183, 2.948, 10.644], [3.844, 9.399, 16.512], [7.877, 6.436, 6.733], [0.592, 8.653, 8.665], [2.585, 5.571, 9.874], [10.077, 9.801, 9.148], [9.033, 0.402, 9.697], [2.144, 6.977, 10.722], [4.733, 3.806, 12.538], [7.638, 0.006, 8.909], [7.202, 2.395, 15.483], [4.649, 5.084, 13.492], [3.407, 5.007, 6.6], [8.854, 4.558, 8.528], [7.588, 5.471, 13.013], [5.357, 8.448, 6.038], [10.133, 7.688, 13.323], [4.016, 9.436, 6.38], [7.455, 9.468, 13.838], [8.147, 7.855, 5.889], [7.968, 3.675, 6.269], [6.979, 1.038, 6.561], [7.304, 10.127, 7.382], [2.462, 1.816, 11.83], [5.568, 5.626, 10.028], [9.09, 9.041, 15.79], [4.506, 4.257, 7.516], [0.11, 7.644, 7.501], [5.345, 5.358, 8.429], [3.452, 2.788, 12.792], [3.329, 9.028, 7.828], [9.567, 7.525, 5.121], [6.842, 2.643, 6.897], [8.305, 3.496, 10.916], [0.58, 1.038, 15.639], [5.316, 9.653, 11.63], [1.929, 0.332, 16.175], [4.986, 6.886, 10.744], [1.245, 1.461, 12.806], [7.123, 5.587, 10.424], [0.122, 6.252, 12.745], [1.797, 9.397, 15.229], [4.202, 8.095, 14.223], [10.363, 3.387, 23.899], [3.412, 8.939, 18.573], [3.344, 7.503, 20.022], [10.361, 10.077, 22.374], [5.112, 8.959, 22.086], [6.856, 4.983, 20.164], [5.121, 6.308, 19.749], [5.111, 6.237, 21.887], [5.112, 3.707, 22.077], [6.859, 3.388, 23.896], [2.945, 4.328, 16.355], [8.611, 8.962, 22.081], [5.064, 1.254, 19.828], [6.861, 4.826, 22.367], [10.364, 6.193, 23.839], [10.359, 0.944, 23.85], [6.743, 2.301, 19.784], [1.61, 8.957, 22.082], [9.03, 2.641, 18.776], [3.266, 10.266, 20.182], [1.61, 7.485, 23.47], [1.364, 2.872, 18.727], [5.051, 0.782, 16.527], [8.612, 3.712, 22.085], [6.985, 7.294, 15.22], [1.972, 0.204, 17.836], [10.055, 7.65, 19.683], [6.8, 8.961, 18.564], [5.119, 0.986, 21.89], [8.611, 6.239, 21.884], [3.358, 8.633, 23.901], [7.071, 1.824, 17.041], [5.077, 7.688, 18.18], [0.18, 4.258, 16.579], [8.466, 6.315, 19.675], [1.611, 2.238, 23.475], [8.537, 0.992, 19.748], [5.111, 7.486, 23.473], [3.58, 4.93, 20.232], [10.329, 5.093, 20.089], [10.364, 4.824, 22.367], [3.362, 6.19, 23.843], [1.616, 6.234, 21.885], [10.36, 8.634, 23.898], [3.361, 10.071, 22.372], [9.97, 8.491, 17.713], [6.861, 6.194, 23.842], [6.862, 8.635, 23.899], [8.612, 0.992, 21.89], [1.7, 1.142, 19.719], [1.613, 3.705, 22.081], [6.83, 10.287, 20.248], [3.363, 3.384, 23.898], [3.362, 4.823, 22.368], [8.61, 7.489, 23.469], [5.113, 2.24, 23.472], [3.364, 0.942, 23.842], [7.01, 3.618, 18.255], [1.607, 0.985, 21.892], [3.379, 2.331, 20.074], [6.821, 7.549, 20.054], [6.862, 10.077, 22.374], [3.261, 3.81, 18.557], [10.422, 0.304, 20.211], [5.219, 4.891, 18.128], [8.612, 2.239, 23.476], [4.663, 2.296, 17.912], [0.026, 6.911, 16.605], [6.866, 0.945, 23.85], [8.364, 2.002, 14.46], [3.174, 1.279, 15.725], [1.406, 6.741, 19.836], [10.144, 9.977, 13.753], [6.996, 4.006, 15.928], [5.922, 7.547, 12.77], [1.908, 5.485, 18.403], [8.49, 4.996, 18.069], [6.898, 0.954, 12.545], [1.489, 5.739, 16.616], [10.301, 3.944, 18.435], [2.813, 6.982, 16.031], [1.624, 6.357, 12.116], [6.065, 2.994, 12.415], [4.887, 5.667, 15.785], [8.842, 5.682, 15.445], [4.578, 4.299, 10.803], [1.423, 3.085, 14.783], [8.628, 10.018, 18.391], [5.124, 10.31, 18.422], [6.55, 9.634, 16.437], [5.831, 1.664, 14.888], [1.515, 8.27, 18.373]]}, "structure_after_r2SCAN": {"cell_angstrom": [10.5, 10.5, 29.0], "elements": "O O O O O O Si Si O Si Si O Si Si O O O Si O O O O O Si O Si O O O O O O Si O O Si Si Si O Si O O O O Si O O O Si O O Si Si Si O Si O O O Si O Si O O O Si O O O Si O O O Hf O Hf O O Hf O O O O O Hf Hf O O O O O O Hf O Hf O O O O Hf O O O O O O Hf Hf Hf Hf O O Hf O O O Hf Hf O O O Hf O O O Hf Hf Hf O Hf O O O Hf Hf O O Hf O O O O O Hf La O La O O La Ga Ga O O O La La O La O O O O O", "tags": "01001011010111000000111110000110010111011001010100001110001000111111111121122112221212221211211211112221111212112222212221212222212112111211211111111111111111111111", "positions_angstrom": [[6.141, 8.973, 7.395], [0.163, 5.044, 13.853], [9.391, 1.949, 9.154], [10.166, 5.298, 6.348], [0.87, 7.614, 9.856], [6.963, 2.756, 8.507], [8.368, 3.193, 9.272], [2.906, 8.133, 15.02], [1.742, 6.793, 5.576], [3.87, 9.549, 10.741], [8.683, 5.002, 6.955], [9.617, 5.578, 11.424], [8.136, 4.924, 11.565], [7.351, 8.6, 15.115], [5.403, 3.307, 6.549], [3.148, 7.397, 7.753], [1.824, 9.548, 8.078], [3.17, 6.574, 6.349], [3.683, 3.306, 8.527], [4.172, 9.455, 9.144], [3.173, 0.517, 11.053], [8.83, 0.278, 11.274], [7.94, 7.15, 17.604], [3.005, 4.014, 9.844], [2.841, 8.341, 11.106], [0.199, 6.823, 6.099], [8.494, 9.266, 6.671], [4.538, 7.1, 5.62], [6.724, 8.22, 5.099], [2.068, 2.903, 10.513], [3.604, 9.054, 16.185], [7.877, 6.436, 6.733], [0.592, 8.653, 8.665], [2.472, 5.538, 9.753], [10.077, 9.801, 9.148], [9.04, 0.401, 9.685], [2.098, 6.934, 10.662], [4.637, 3.696, 12.42], [7.638, 0.006, 8.909], [6.968, 2.048, 15.254], [4.654, 4.988, 13.346], [3.407, 5.007, 6.6], [8.854, 4.558, 8.528], [7.628, 5.2, 13.044], [5.357, 8.448, 6.038], [10.064, 7.603, 13.1], [4.016, 9.436, 6.38], [7.322, 9.226, 13.599], [8.147, 7.855, 5.889], [7.968, 3.675, 6.269], [6.979, 1.038, 6.561], [7.304, 10.127, 7.382], [2.366, 1.766, 11.681], [5.447, 5.588, 10.028], [8.908, 8.782, 15.573], [4.506, 4.257, 7.516], [0.11, 7.644, 7.501], [5.345, 5.358, 8.429], [3.304, 2.752, 12.676], [3.329, 9.028, 7.828], [9.567, 7.525, 5.121], [6.842, 2.643, 6.897], [8.213, 3.443, 10.862], [0.356, 0.758, 15.362], [5.232, 9.522, 11.596], [1.701, 0.018, 15.851], [4.758, 6.855, 10.618], [1.114, 1.349, 12.569], [6.96, 5.611, 10.591], [0.086, 6.153, 12.642], [1.58, 9.131, 14.862], [4.001, 7.832, 13.916], [10.085, 2.95, 23.547], [3.152, 8.549, 18.224], [3.11, 7.122, 19.685], [10.083, 9.641, 22.022], [4.834, 8.522, 21.734], [6.594, 4.568, 19.833], [4.842, 5.911, 19.416], [4.833, 5.8, 21.535], [4.834, 3.271, 21.725], [6.582, 2.951, 23.545], [2.724, 4.022, 16.037], [8.333, 8.526, 21.729], [4.781, 0.856, 19.494], [6.583, 4.389, 22.015], [10.086, 5.757, 23.487], [10.081, 0.507, 23.499], [6.469, 1.889, 19.481], [1.333, 8.521, 21.73], [8.76, 2.263, 18.479], [2.991, 9.866, 19.838], [1.333, 7.048, 23.119], [1.096, 2.472, 18.378], [4.808, 0.415, 16.218], [8.334, 3.276, 21.733], [6.812, 7.047, 14.964], [1.724, -0.178, 17.497], [9.807, 7.234, 19.397], [6.536, 8.565, 18.235], [4.841, 0.55, 21.538], [8.334, 5.803, 21.532], [3.08, 8.197, 23.549], [6.818, 1.428, 16.782], [4.813, 7.255, 17.79], [-0.072, 3.909, 16.297], [8.21, 5.932, 19.347], [1.334, 1.802, 23.124], [8.254, 0.599, 19.412], [4.833, 7.05, 23.122], [3.264, 4.544, 19.895], [10.081, 4.674, 19.75], [10.086, 4.387, 22.016], [3.084, 5.754, 23.491], [1.338, 5.798, 21.533], [10.082, 8.198, 23.546], [3.083, 9.635, 22.021], [9.737, 8.145, 17.45], [6.583, 5.757, 23.49], [6.584, 8.199, 23.548], [8.335, 0.555, 21.538], [1.428, 0.742, 19.379], [1.335, 3.268, 21.729], [6.55, 9.872, 19.912], [3.085, 2.948, 23.546], [3.084, 4.387, 22.016], [8.333, 7.053, 23.117], [4.835, 1.803, 23.12], [3.086, 0.506, 23.49], [6.743, 3.237, 17.983], [1.33, 0.548, 21.541], [3.095, 1.936, 19.745], [6.533, 7.137, 19.714], [6.584, 9.641, 22.023], [2.984, 3.419, 18.216], [10.151, -0.105, 19.849], [4.94, 4.497, 17.846], [8.334, 1.803, 23.124], [4.399, 1.911, 17.603], [-0.215, 6.586, 16.35], [6.588, 0.508, 23.498], [8.165, 1.707, 14.251], [2.95, 0.959, 15.415], [1.172, 6.335, 19.503], [9.92, 9.847, 13.505], [6.718, 3.638, 15.712], [5.847, 7.359, 12.626], [1.669, 5.132, 18.038], [8.23, 4.612, 17.766], [6.728, 0.777, 12.346], [1.229, 5.421, 16.248], [10.039, 3.549, 18.118], [2.531, 6.699, 15.683], [1.604, 6.25, 12.035], [5.926, 2.838, 12.233], [4.676, 5.496, 15.644], [8.59, 5.329, 15.258], [4.454, 4.28, 10.751], [1.223, 2.819, 14.543], [8.34, 9.62, 18.091], [4.855, 9.908, 18.099], [6.321, 9.309, 16.149], [5.628, 1.31, 14.597], [1.257, 7.912, 18.098]]}, "run_times": ["melt and quench of 2 cells with the learned potential PET-MAD, 64 runs (164 atoms): 2,234 to 7,259 s each on 4 vCPUs (AMD EPYC, Intel Xeon).", "r²SCAN relaxation, 128 runs (164 atoms): 120 to 1,363 s each on 16 vCPUs (AMD EPYC, Intel Xeon).", "HSE06 single point, 4 runs (164 atoms): 431 to 812 s each on 16 vCPUs (AMD EPYC, Intel Xeon)."]}